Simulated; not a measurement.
{"formula": "HfN", "space_group": "Fm-3m", "property": "dilute substitutional solute", "of": {"solute": "Sr", "on_the_site_of": "Hf"}, "method": {"name": "r²SCAN supercell, relaxed in a fixed cell and corrected for its strain", "program": "dft", "known_error": "In pure non-magnetic metals, plain r²SCAN missed 22 measured heats of solution by 0.13 eV on average and up to 0.5, 32 changes of volume by 0.6 Å³ and up to 3.8, with transition metals' the worst, and 18 bindings with a vacancy by 0.07 eV and up to 0.2, and all three heats at saturation were 0.3 to 0.7 eV too high; no compound was checked."}, "notes": ["One atom of Sr took the place of one of Hf in a supercell of 54 atoms that repeats every 9.6 Å, and the atoms were relaxed in the fixed cell.", "No site between the atoms was calculated. Each relaxation kept its starting symmetry, so a lower form with less would have been missed. Zero-point motion and the entropy of vibrations are left out.", "The values leave out spin–orbit coupling.", "The remaining notes are on the crystal's structure and ground state.", "A real form can lie above another if it is made at high pressure or temperature. DFT can also misrank two forms, as r²SCAN puts rutile above anatase, and hcp Co above bcc."], "caution": "Some of these results are doubtful; see the notes after them.", "values": {"replaces": "Hf", "heat_of_solution_from_its_element_eV": 1.14, "chemical_potential_of_the_replaced_atom_for_that_heat_from_its_element_eV": -1.16, "heat_of_solution_at_saturation_eV": 1.36, "change_of_volume_Å3_per_solute_atom": 8.5, "strongest_binding_with_a_neighbouring_vacancy_that_is_not_rare_at_that_chemical_potential_eV": -0.09, "that_vacancy_is_of": "Hf"}, "structure": {"cell": {"a": 4.525}, "sites": [["Hf", "4a", 0, 0, 0], ["N", "4b", 0.5, 0.5, 0.5]], "relaxed_in": "r²SCAN", "starting_structure": "a measured one from the Crystallography Open Database"}, "ground_state": {"method": "r²SCAN", "program": "dft", "energy_above_hull_meV_per_atom": 39, "magnetic_order": "none"}, "notes_on_the_results": {"notes": ["Its heat of solution on Hf is 1.14 eV, counted from fcc Sr (space group Fm-3m, ferromagnetic in r²SCAN, unlike the real metal; the moments lower it by about 8 meV per atom). That is for the growth of the host that favours the solute most, with a chemical potential, counted from the element at 0 K, of −1.16 eV for Hf, in equilibrium with solid Hf₁₁N₁₂ from OQMD. At saturation the heat on Hf is 1.36 eV, with chemical potentials, counted from the elements at 0 K, of 0.00 eV for Sr and −0.94 eV for Hf, in equilibrium with solid SrHf₂N₃ from our own calculations. That heat depends on how stable solid SrHf₂N₃ really is, for which only a predicted structure was used. The higher that is, the less dissolves there. The other elements' sites weren't calculated, and may be cheaper.", "Relaxing moves the nearest atoms: 6 N by 0.14 Å outwards on average. By the cell's stress and the host's bulk modulus, each atom of Sr would swell the crystal by 8.5 Å³, or 74% of a mean atom's volume. For the fixed cell's strain, 0.07 eV has been taken off its energy there. For so large a misfit, larger cells changed the heats by up to 0.2 eV in our tests. No moment was put on the solute.", "Its binding energy with a vacancy of Hf at 3.20 Å is −0.09 eV, so they repel. There the Sr, which is on Hf, moves 0.08 Å towards the empty site. With other neighbours it is −0.25 eV for N at 2.26 Å. Each is counted from the solute and the vacancy in cells of their own, with every cell corrected for its strain. A lone vacancy takes 0.09 eV on Hf and 0.76 eV on N, in the growth for which the heat of solution is given. A kind that takes over 0.3 eV more than the cheapest is rare, and its binding doesn't count.", "The remaining notes are on the crystal's structure and ground state.", "The crystal lies 39 meV per atom above another structure of this formula, one from OQMD in space group P6_3/mmc."]}, "run_times": {"this_property": ["Choice of a supercell: 3 s on 16 vCPUs (AMD EPYC).", "r²SCAN single point, 3 runs (2 atoms, 18×18×18 k-mesh): 5 to 7 s each on 4 vCPUs (AMD EPYC), summing to 17 s.", "r²SCAN single point, 5 runs (6×6×6 k-mesh): from 28 s to 2.6 min (both of those: 53 atoms) on 16 vCPUs (AMD EPYC), summing to 6.0 min.", "r²SCAN relaxation in a fixed cell, 10 runs (3×3×3 k-mesh): from 15 s (54 atoms, 4 steps) to 53 s (53 atoms, 7 steps) on 16 vCPUs (AMD EPYC), summing to 4.8 min.", "Together these used 2.9 vCPU-hours.", "Its runs, timed or not, include those on the perfect crystal, but not any shared ones behind its elements' energies and its competing phases."]}}